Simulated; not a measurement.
{"formula": "Gd2Sn2O7", "space_group": "Fd-3m", "property": "infrared spectrum", "method": {"name": "PBEsol, from the harmonic vibrations at Γ and the Born charges", "program": "dft", "known_error": "In our tests of r²SCAN on 200 measured infrared and Raman lines of 41 crystals, half of the frequencies were within 1.6% and nine in ten within 7%, soft ones worst, but no intensity was compared with a measurement; none of those tests was in PBEsol."}, "notes": ["By symmetry, the optical modes are A1g + Eg + 4T2g, seen in Raman spectra alone; 7T1u, seen in infrared spectra alone; and 3A2u + 3Eu + 2T1g + 4T2u, seen in neither.", "The magnetic order has less symmetry than the atoms, and the modes are averaged over its domains, so any splitting that it causes is left out.", "The lines are at their harmonic, transverse frequencies. Stability away from Γ wasn't calculated. Only some are described one by one, mostly the strongest. Intensities are areas, averaged over directions and for a mole of the formula as it's written. A relative one has the largest as 100, and is null where symmetry forbids the line. Only the main shares of the kinetic energy are given. A line with no motion named may still stretch bonds.", "The values leave out spin–orbit coupling.", "The remaining notes are on the crystal's structure and ground state.", "The gap in r²SCAN is typically 20 to 30% too narrow, by our tests.", "r²SCAN can choose the wrong magnetic order, or give one to a crystal that really has none."], "values": {"infrared_active_lines": 7, "strongest_line_cm-1": 333, "its_intensity_km_per_mol": 4207, "total_intensity_km_per_mol": 8521, "highest_polar_longitudinal_frequency_cm-1": 659, "lines": [{"frequency_cm-1": 65, "symmetry": "T2u", "relative_intensity": null, "raman_active": false, "kinetic_energy": "Gd 99%"}, {"frequency_cm-1": 100, "symmetry": "T1u", "relative_intensity": 7, "raman_active": false, "kinetic_energy": "Sn 47%, Gd 43%"}, {"frequency_cm-1": 130, "symmetry": "T1u", "relative_intensity": 3, "raman_active": false, "kinetic_energy": "Gd 93%"}, {"frequency_cm-1": 199, "symmetry": "T1u", "relative_intensity": 36, "raman_active": false, "kinetic_energy": "Sn 61%, O 34%"}, {"frequency_cm-1": 289, "symmetry": "T1u", "relative_intensity": 4, "raman_active": false, "kinetic_energy": "O 82%"}, {"frequency_cm-1": 333, "symmetry": "T1u", "relative_intensity": 100, "raman_active": false, "kinetic_energy": "O 78%, Sn 17%"}, {"frequency_cm-1": 402, "symmetry": "T1u", "relative_intensity": 13, "raman_active": false, "kinetic_energy": "O 81%, Sn 18%"}, {"frequency_cm-1": 591, "symmetry": "T1u", "relative_intensity": 39, "raman_active": false, "kinetic_energy": "O 95%", "motion": "stretches Sn–O"}, {"frequency_cm-1": 707, "symmetry": "T2g", "relative_intensity": null, "raman_active": true, "kinetic_energy": "O 100%", "motion": "stretches Sn–O"}], "all_absorbing_lines_cm-1": [100, 130, 199, 289, 333, 402, 591], "their_relative_intensities": [7, 3, 36, 4, 100, 13, 39]}, "structure": {"origin_choice": 2, "cell": {"a": 10.478}, "sites": [["Gd", "16c", 0, 0, 0], ["Sn", "16d", 0.5, 0.5, 0.5], ["O", "8a", 0.125, 0.125, 0.125], ["O", "48f", 0.4144, 0.125, 0.125]], "relaxed_in": "r²SCAN", "starting_structure": "a calculated one from the Materials Project"}, "ground_state": {"method": "r²SCAN", "program": "dft", "energy_above_hull_meV_per_atom": 0, "magnetic_order": "antiferromagnetic"}, "notes_on_the_results": {"notes": ["Perturbation theory here doesn't take r²SCAN with spin, so the crystal was relaxed again in PBEsol. These results are for that crystal, and the structure that is given is the one from which it began. The new cell is 0.7% smaller, and its gap on the k-mesh is 2.87 eV.", "The Born charges, as means over directions and each element's atoms, are 4.02 for Gd, 4.15 for Sn and −2.33 for O. A flat surface's strongest phonon polariton, at which the permittivity is −1, lies at 641 cm⁻¹."]}, "run_times": {"this_property": ["PBEsol single point, 2 runs (22 atoms, spin-polarised): 14 s (3×3×3 k-mesh) and 48 s (5×5×5 k-mesh) on 4 vCPUs (AMD EPYC).", "PBEsol relaxation (22 atoms, 3×3×3 k-mesh, spin-polarised, 4 steps): 13 s on 16 vCPUs (AMD EPYC).", "PBEsol single point with band energies, 3 runs (22 atoms, 5×5×5 k-mesh, spin-polarised): from 19 s (bands at 30 k-points) to 50 s (bands at 56 k-points) on 16 vCPUs, summing to 97 s.", "PBEsol DFPT Γ-point phonons, permittivity and Born charges with their ground state (22 atoms, 75 k-points, 144-point k-mesh for the field's response in a reduced basis, spin-polarised): 24 min on 16 vCPUs (Intel Xeon).", "Together these used 7.1 vCPU-hours."]}}